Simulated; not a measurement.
{"formula": "Pr2Co7B3", "space_group": "P6/mmm", "property": "electric field gradients and quadrupole couplings", "method": {"name": "r²SCAN", "program": "our DFT code", "known_error": "In our tests on 74 crystals, none a known magnet or with a U, 83 quadrupole couplings lay typically 10% from the measured ones, but small ones can be far off, and in four salts with nearly degenerate d orbitals Fe's Mössbauer splittings were mostly 1.6 to 3 times too large."}, "notes": ["The gradients are for atoms at rest. Vzz is the tensor's principal value of largest size. A coupling is the size of eQVzz/h, for the isotope's tabulated quadrupole moment Q (Stone, IAEA, INDC(NDS)-0833, 2021). A site's number counts its element's sites in the structure's order.", "The gradients are those of the magnetic state, whose order, uneven filling of the orbitals or slight distortion can give a site a gradient or an asymmetry that the structure's symmetry forbids. Where it makes a site's atoms differ, the largest is given. An NQR line leaves out the hyperfine field of that order, which would split it.", "In our tests on five metals of lanthanides with 4f in the core, each relaxed in both codes, our DFT code's and VASP's gradients at atoms other than the lanthanide and Pt differed by up to a quarter, and small ones and their asymmetries by more.", "Any hyperfine field from the 4f moments of Pr is left out.", "The remaining notes are on the crystal's structure and ground state.", "Pr is calculated as trivalent, with its 4f electrons held in the core, so their moment and levels are left out. Its PAW file is pslibrary's, regenerated with an added f projector that was set by agreement with VASP.", "r²SCAN puts the magnetic metals Cr, Fe and Co too low in energy beside many of their compounds, so one that has been made can seem unstable, most of all where that element is among its competing phases.", "r²SCAN can give a metal moments that are too large, or that the real one lacks, and can choose the wrong order."], "caution": "Some of these results are doubtful; see the notes after them.", "values": {"sites": {"Pr1": {"Vzz_1e21_V_per_m2": null}, "Pr2": {"Vzz_1e21_V_per_m2": null}, "Pr3": {"Vzz_1e21_V_per_m2": null}, "Co1": {"Vzz_1e21_V_per_m2": -5.44, "asymmetry": 0.0, "isotope": "59Co", "quadrupole_coupling_size_MHz": 55.2, "highest_NQR_line_MHz": 11.8}, "Co2": {"Vzz_1e21_V_per_m2": null}, "Co3": {"Vzz_1e21_V_per_m2": -2.17, "asymmetry": 0.16, "isotope": "59Co", "quadrupole_coupling_size_MHz": 22.0, "highest_NQR_line_MHz": 4.71}, "B1": {"Vzz_1e21_V_per_m2": 0.05, "asymmetry": 0.0, "Vzz_axis": "along c", "isotope": "11B", "quadrupole_coupling_size_MHz": 0.048, "highest_NQR_line_MHz": 0.024}, "B2": {"Vzz_1e21_V_per_m2": -0.18, "asymmetry": 0.0, "Vzz_axis": "along c", "isotope": "11B", "quadrupole_coupling_size_MHz": 0.177, "highest_NQR_line_MHz": 0.088}}}, "structure": {"cell": {"a": 5.156, "c": 12.597}, "sites": [["Pr", "1a", 0, 0, 0], ["Pr", "1b", 0, 0, 0.5], ["Pr", "2e", 0, 0, 0.2625], ["Co", "2c", "1/3", "2/3", 0], ["Co", "6i", 0.5, 0, 0.1548], ["Co", "6i", 0.5, 0, 0.3854], ["B", "2d", "1/3", "2/3", 0.5], ["B", "4h", "1/3", "2/3", 0.2709]], "relaxed_in": "r²SCAN", "starting_structure": "a measured one from the Crystallography Open Database"}, "ground_state": {"method": "r²SCAN", "program": "our DFT code", "energy_above_hull_meV_per_atom": 96, "magnetic_order_without_4f_moments": "ferromagnetic"}, "notes_on_the_results": {"notes": ["In 10²¹ V/m², Vzz comes out as +14.0 (asymmetry 0.00) at Pr1, +42.2 (asymmetry 0.00) at Pr2 and +31.7 (asymmetry 0.00) at Pr3. That isn't given as a value, since the 4f electrons are frozen as a round shell, which leaves out their own gradient.", "In 10²¹ V/m², Vzz comes out as +0.42 (asymmetry 0.00) at Co2. That isn't given as a value, since it changes much with the k-points.", "By Löwdin's projections, B1's p orbital along the axis of Vzz holds 0.89 electrons, and the two across it 0.92 each on average; B2's p orbital along the axis of Vzz holds 0.95 electrons, and the two across it 0.91 each on average. These counts move charge from anions to cations, so they compare only between sites with like neighbours, and to about 0.03 electron. In our tests an imbalance of under 0.2 electron followed the gradient poorly.", "At Co1 and Co3, a coarser mesh of k-points may change the gradient by up to a quarter, or by 0.04 × 10²¹ V/m² where it is small."]}, "run_times": {"this_property": ["Our DFT code, r²SCAN single point with electric field gradients, 2 runs (24 atoms, spin-polarised): 69 s (400 k-points) and 85 s (735 k-points) on 16 vCPUs (AMD EPYC).", "Our DFT code, r²SCAN single point (24 atoms, 400 k-points, spin-polarised): 70 s on 16 vCPUs (AMD EPYC).", "Together these used 60 vCPU-minutes."]}}